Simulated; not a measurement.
{"material": "amorphous SiO₂/largely crystalline HfO₂ with an oxide layer of Sn, at 10.9×10¹⁴ cations/cm²", "family": "thinner and thicker dipole layers between amorphous silica and largely crystalline hafnia", "design": {"dopant": "Sn", "codopant": null, "share": 50, "cations": 12}, "added_cations_1e14_per_cm2": {"Sn": 10.88}, "method": "Learned potentials made this structure. NEP89 quenched the two films, and PET-MAD relaxed them, and then, with every mass set to 25 u, melted the middle of the stack at 5000 K, held it at 3200 K for 4.5 ps, cooled it to 1400 K in 9 ps and then to 100 K, and relaxed it. r²SCAN at 500 eV (PAW, Γ point, dipole correction) then relaxed it for up to 12 steps, towards 0.12 eV/Å. Atoms tagged 0 stayed where the potentials put them, and those tagged 2 moved as one body. The undoped stacks' and crystalline oxides' values were calculated beforehand in the DFT code, with the same PAW files. A threshold shift is the vacuum step of a blank, which is the same stack with a layer of HfO₂, less this stack's. The blank's layer has as many cations as this one. What HSE06 adds to the blank is taken from a blank with eight. No cell was tested for whether bonds still join the silica to the hafnia.", "check_against_measurements": "At this dose the method failed its check. With La, Al and Y, mean shifts from the blank were 0.37 V off, where predicting no shift gives 0.29, though the three came out in the measured order. From the stack with no layer, which wasn't the check's zero, they were 0.20 V off. The measured values were interpolated or scaled from other doses, and the other elements and quantities are unchecked at this one. No measured shift was compared for Sn.", "limits": "There is no silicon channel, gate metal or fixed charge, and the layer was put at the interface by hand. The potentials have no explicit long-range electrostatics. PET-MAD's energies favour large dipoles more than r²SCAN's do, so it probably exaggerates differences between layers. The slab's free faces can set its gap. The melt's height is fixed by an assumed volume for each oxide, which the added thickness mostly repeats.", "note": "This is one small glass. Its step scatters from glass to glass by 0.6 to 1.2 V, depending on the layer, so only the mean of many is a prediction. A state's shares are as the DFT code divides it among the atoms, and another division would give other shares.", "zero_of_the_shifts": "The blank only adds HfO₂ to HfO₂, which should shift nothing, yet its vacuum step lies 0.41 ± 0.05 V from that of the stack with no layer, for an unknown cause. So the zero of these shifts is unsure by about that much, and those from the blank were mostly more negative than the measured ones.", "threshold_shift_of_all_cells_V": {"mean": 0.073, "standard_error": 0.07, "cells": 122, "mean_from_the_stack_with_no_layer": 0.473}, "r2SCAN": {"vacuum_step_hafnia_less_silica_eV": -1.103, "slab_gap_eV": 1.771, "highest_filled_state_shares": {"O": 0.95, "Si": 0.0, "Hf": 0.04, "Sn": 0.01}, "lowest_empty_state_shares": {"O": 0.6, "Si": 0.03, "Hf": 0.01, "Sn": 0.36}, "threshold_shift_V": -1.22, "largest_force_left_eV_per_angstrom": 1.46, "dopants": {"Sn": {"effective_coordination_number": 4.73, "oxygen_bond_angstrom": 2.012, "share_of_its_oxygens_on_Si": 0.49, "share_of_its_oxygens_on_Hf": 0.23}}, "Si_O_Si_bridges": 39, "oxygens_on_one_Si": 18, "O_O_bonds": 0}, "structure_from_the_learned_potentials": {"cell_angstrom": [10.5, 10.5, 31.0], "elements": "O O O O O Si Si O Si Si Si Si O O O O O O Si O O O Si O Si Si O Si Si O O O O O O Si O O O O Si O O O O Si Si Si O O O Si Si Si O O O O O O O Si O O O Si O O Si Si O O Hf Hf O Hf Hf O Hf O O O O O Hf O O O O Hf O O Hf Hf Hf Hf Hf O Hf O O Hf Hf O O O O O O O O Hf O O Hf O Hf O O O O O Hf O O Hf O O O O O Hf O O O O Hf O Hf O O O Hf O O Sn O O Sn O O O Sn Sn Sn O O O O O O O O Sn O O Sn Sn O O Sn Sn O O O O Sn O Sn O", "tags": "111000101010110100111100010011000101110011101011010100111101110001110000212121122211121111122121111122212111222222222221211111122122211121121222111111111111111111111111111111111111", "positions_angstrom": [[7.281, 0.646, 9.646], [1.759, 7.878, 10.484], [9.534, 10.004, 10.582], [3.056, 2.138, 5.415], [9.836, 2.84, 7.707], [6.588, 8.017, 8.664], [7.64, 6.577, 11.084], [6.633, 6.939, 7.46], [2.998, 8.246, 9.524], [5.746, 5.693, 6.972], [2.446, 7.737, 16.494], [9.728, 3.36, 6.153], [0.82, 5.624, 11.264], [3.023, 1.368, 18.801], [7.892, 8.933, 8.509], [1.476, 0.178, 11.867], [4.562, 0.267, 6.582], [6.863, 2.815, 7.647], [5.113, 8.658, 16.968], [9.749, 1.356, 12.41], [8.876, 4.776, 13.727], [6.595, 7.394, 10.145], [1.737, 2.535, 6.248], [1.404, 1.349, 7.324], [3.181, 6.99, 6.827], [10.198, 5.357, 10.112], [0.522, 5.616, 8.656], [4.098, 9.515, 7.448], [1.578, 6.932, 11.808], [10.434, 9.902, 14.154], [2.936, 9.624, 8.6], [5.341, 8.984, 8.338], [10.031, 4.957, 6.278], [4.175, 8.461, 10.611], [1.696, 6.51, 6.426], [0.082, 0.638, 11.147], [7.634, 8.824, 14.98], [3.802, 2.227, 13.155], [3.284, 7.019, 8.462], [5.412, 4.876, 8.333], [4.838, 9.563, 11.534], [0.472, 1.579, 9.874], [5.093, 8.169, 15.402], [1.871, 3.975, 7.017], [3.076, 6.341, 16.022], [6.883, 3.196, 6.053], [10.001, 0.933, 13.967], [0.961, 3.262, 15.333], [3.531, 8.483, 6.326], [1.462, 4.393, 14.316], [0.426, 2.668, 5.292], [0.486, 8.378, 14.301], [5.512, 3.273, 8.447], [0.095, 1.511, 8.28], [9.02, 6.49, 10.201], [1.257, 7.416, 17.525], [9.469, 3.967, 10.608], [10.069, 3.61, 16.063], [6.562, 4.777, 5.923], [5.006, 0.527, 10.894], [5.771, 7.538, 17.914], [8.526, 10.191, 9.281], [9.449, 0.382, 8.182], [4.343, 6.039, 6.247], [8.344, 2.953, 5.445], [6.294, 1.479, 10.603], [5.604, 2.78, 9.945], [7.166, 2.023, 11.828], [0.892, 5.282, 7.118], [4.426, 1.811, 6.205], [4.299, 2.592, 7.628], [5.72, 2.302, 5.357], [7.409, 1.791, 25.278], [0.487, 2.691, 21.547], [2.156, 0.648, 25.697], [0.384, 8.001, 21.602], [3.908, 1.798, 25.277], [5.654, 9.41, 22.066], [9.095, 0.176, 20.441], [2.153, 5.901, 25.705], [0.406, 3.051, 23.698], [9.156, 8.341, 25.646], [9.194, 9.432, 22.049], [7.661, 5.592, 15.967], [4.019, 2.788, 21.511], [5.661, 0.647, 25.7], [9.086, 6.893, 21.787], [3.986, 9.714, 12.952], [3.18, 0.345, 15.233], [7.47, 2.793, 21.499], [0.459, 4.115, 20.143], [0.404, 5.576, 23.89], [3.904, 7.051, 25.275], [1.98, 0.124, 19.904], [9.157, 9.709, 24.168], [5.376, 5.53, 20.31], [7.335, 7.95, 21.591], [5.712, 4.207, 21.89], [9.245, 5.362, 20.413], [7.286, 6.42, 19.99], [9.154, 5.899, 25.708], [0.406, 1.794, 25.278], [5.658, 9.712, 24.172], [2.357, 1.64, 21.402], [5.656, 5.903, 25.704], [2.013, 9.425, 21.844], [7.506, 1.297, 20.003], [9.983, 7.458, 15.17], [7.409, 0.326, 23.88], [5.656, 3.09, 25.652], [9.157, 3.086, 25.66], [2.155, 9.715, 24.168], [2.153, 8.342, 25.641], [0.405, 8.302, 23.688], [7.407, 7.048, 25.277], [0.405, 0.329, 23.882], [9.156, 4.458, 24.185], [7.416, 3.049, 23.699], [5.652, 8.344, 25.647], [0.125, 9.191, 19.874], [3.907, 8.303, 23.689], [1.972, 2.856, 16.48], [2.113, 5.461, 20.56], [3.734, 6.736, 20.036], [0.27, 1.262, 20.051], [5.785, 0.172, 20.427], [5.929, 4.863, 18.282], [7.411, 8.298, 23.69], [3.905, 5.576, 23.892], [3.963, 9.693, 20.133], [3.91, 0.329, 23.884], [5.656, 4.464, 24.182], [2.158, 3.089, 25.652], [5.665, 1.552, 21.945], [2.151, 6.9, 21.993], [9.175, 4.202, 22.075], [0.404, 7.05, 25.274], [3.514, 8.723, 17.272], [3.822, 8.182, 21.545], [9.155, 0.642, 25.698], [9.158, 1.657, 21.888], [7.408, 5.575, 23.891], [2.153, 4.462, 24.181], [3.908, 3.051, 23.695], [8.001, 7.257, 12.533], [5.782, 2.892, 18.014], [6.156, 0.671, 14.777], [3.759, 4.229, 20.085], [3.121, 5.432, 14.294], [4.757, 4.493, 14.564], [6.943, 5.15, 11.384], [8.894, 10.055, 17.641], [7.586, 0.193, 16.272], [8.08, 3.744, 12.105], [8.257, 3.593, 15.422], [6.26, 9.127, 12.173], [2.905, 6.502, 12.648], [0.633, 7.782, 12.824], [1.857, 8.466, 15.136], [5.894, 10.071, 17.289], [7.372, 9.322, 20.148], [9.116, 6.999, 18.196], [1.294, 10.231, 17.816], [2.637, 0.687, 13.382], [4.589, 2.299, 16.554], [0.832, 1.835, 14.371], [2.643, 1.07, 16.952], [10.313, 8.665, 17.911], [8.823, 1.319, 14.982], [6.939, 3.193, 14.046], [5.118, 2.526, 14.588], [7.301, 6.367, 17.858], [2.171, 4.123, 22.097], [7.384, 2.341, 16.899], [7.873, 3.927, 19.907], [0.469, 6.576, 20.138], [8.332, 6.758, 14.383], [5.553, 6.946, 21.772], [5.872, 9.338, 14.069], [5.204, 2.13, 19.696]]}, "structure_after_r2SCAN": {"cell_angstrom": [10.5, 10.5, 31.0], "elements": "O O O O O Si Si O Si Si Si Si O O O O O O Si O O O Si O Si Si O Si Si O O O O O O Si O O O O Si O O O O Si Si Si O O O Si Si Si O O O O O O O Si O O O Si O O Si Si O O Hf Hf O Hf Hf O Hf O O O O O Hf O O O O Hf O O Hf Hf Hf Hf Hf O Hf O O Hf Hf O O O O O O O O Hf O O Hf O Hf O O O O O Hf O O Hf O O O O O Hf O O O O Hf O Hf O O O Hf O O Sn O O Sn O O O Sn Sn Sn O O O O O O O O Sn O O Sn Sn O O Sn Sn O O O O Sn O Sn O", "tags": "111000101010110100111100010011000101110011101011010100111101110001110000212121122211121111122121111122212111222222222221211111122122211121121222111111111111111111111111111111111111", "positions_angstrom": [[7.23, 0.65, 9.573], [1.699, 7.877, 10.403], [9.493, 10.122, 10.614], [3.056, 2.138, 5.415], [9.836, 2.84, 7.707], [6.588, 8.017, 8.664], [7.587, 6.528, 11.068], [6.633, 6.939, 7.46], [2.98, 8.243, 9.51], [5.746, 5.693, 6.972], [2.259, 7.991, 16.239], [9.728, 3.36, 6.153], [0.795, 5.577, 11.229], [3.284, 1.142, 18.972], [7.892, 8.933, 8.509], [1.439, 0.268, 11.918], [4.562, 0.267, 6.582], [6.863, 2.815, 7.647], [4.94, 8.821, 16.681], [9.787, 1.62, 12.323], [9.086, 4.624, 13.53], [6.56, 7.349, 10.127], [1.737, 2.535, 6.248], [1.404, 1.349, 7.324], [3.181, 6.99, 6.827], [10.169, 5.322, 10.079], [0.522, 5.616, 8.656], [4.098, 9.515, 7.448], [1.495, 6.937, 11.721], [10.192, 9.986, 13.917], [2.936, 9.624, 8.6], [5.341, 8.984, 8.338], [10.031, 4.957, 6.278], [4.126, 8.446, 10.63], [1.696, 6.51, 6.426], [0.084, 0.74, 11.133], [7.673, 9.283, 15.008], [3.795, 2.414, 13.113], [3.284, 7.019, 8.462], [5.412, 4.876, 8.333], [4.774, 9.635, 11.458], [0.525, 1.615, 9.845], [5.109, 8.328, 15.131], [1.871, 3.975, 7.017], [2.945, 6.601, 15.863], [6.883, 3.196, 6.053], [9.997, 1.074, 13.864], [1.028, 3.254, 15.396], [3.531, 8.483, 6.326], [1.555, 4.343, 14.344], [0.426, 2.668, 5.292], [0.317, 8.505, 14.05], [5.512, 3.273, 8.447], [0.095, 1.511, 8.28], [9.007, 6.47, 10.26], [1.043, 7.672, 17.239], [9.42, 3.923, 10.496], [10.108, 3.692, 16.017], [6.562, 4.777, 5.923], [4.875, 0.556, 10.704], [5.404, 7.634, 17.644], [8.503, 10.214, 9.276], [9.449, 0.382, 8.182], [4.343, 6.039, 6.247], [8.344, 2.953, 5.445], [6.235, 1.446, 10.551], [5.643, 2.822, 9.954], [7.106, 1.884, 11.824], [0.892, 5.282, 7.118], [4.426, 1.811, 6.205], [4.299, 2.592, 7.628], [5.72, 2.302, 5.357], [6.819, 1.75, 24.881], [-0.157, 2.666, 21.181], [1.566, 0.607, 25.3], [-0.204, 7.969, 21.228], [3.318, 1.757, 24.88], [5.091, 9.363, 21.641], [8.518, 0.167, 19.929], [1.563, 5.86, 25.308], [-0.184, 3.01, 23.302], [8.566, 8.3, 25.25], [8.617, 9.401, 21.589], [7.649, 5.542, 15.762], [3.437, 2.813, 21.121], [5.071, 0.606, 25.304], [8.546, 6.854, 21.495], [4.002, 9.869, 12.89], [3.29, 0.593, 15.206], [6.724, 2.713, 21.089], [-0.128, 4.07, 19.762], [-0.186, 5.536, 23.493], [3.314, 7.01, 24.878], [1.55, 0.114, 19.794], [8.567, 9.668, 23.771], [4.783, 5.478, 19.821], [6.797, 7.964, 21.199], [5.127, 4.246, 21.567], [8.703, 5.336, 20.122], [6.9, 6.402, 19.609], [8.564, 5.858, 25.311], [-0.184, 1.753, 24.881], [5.068, 9.671, 23.775], [1.764, 1.646, 21.162], [5.066, 5.862, 25.307], [1.471, 9.404, 21.532], [6.885, 1.252, 19.354], [9.88, 7.541, 14.954], [6.819, 0.285, 23.483], [5.066, 3.049, 25.255], [8.567, 3.045, 25.263], [1.565, 9.674, 23.772], [1.563, 8.302, 25.244], [-0.185, 8.262, 23.291], [6.817, 7.007, 24.88], [-0.185, 0.288, 23.485], [8.566, 4.417, 23.788], [6.826, 3.008, 23.302], [5.062, 8.303, 25.25], [-0.256, 9.221, 19.559], [3.317, 8.262, 23.292], [1.984, 2.864, 16.602], [1.507, 5.426, 20.137], [3.168, 6.662, 19.607], [-0.212, 1.227, 19.745], [5.095, 0.142, 19.951], [5.592, 5.011, 17.848], [6.821, 8.257, 23.294], [3.315, 5.535, 23.495], [3.394, 9.411, 19.781], [3.32, 0.288, 23.488], [5.066, 4.423, 23.785], [1.568, 3.048, 25.255], [5.02, 1.413, 21.562], [1.556, 6.862, 21.563], [8.557, 4.134, 21.684], [-0.186, 7.009, 24.877], [3.343, 9.004, 16.919], [3.298, 8.033, 21.189], [8.565, 0.602, 25.301], [8.45, 1.624, 21.361], [6.818, 5.534, 23.494], [1.563, 4.421, 23.784], [3.318, 3.01, 23.298], [7.803, 7.257, 12.553], [6.115, 3.042, 18.022], [6.081, 0.895, 14.649], [3.124, 4.223, 19.689], [3.098, 5.53, 14.245], [4.758, 4.662, 14.601], [6.952, 5.085, 11.39], [8.746, 10.38, 17.614], [7.432, 0.375, 16.188], [8.062, 3.595, 12.001], [8.34, 3.526, 15.269], [6.268, 9.295, 12.002], [2.802, 6.586, 12.616], [0.452, 7.8, 12.624], [1.701, 8.714, 14.862], [5.682, 10.204, 17.137], [6.751, 9.344, 19.763], [8.669, 7.445, 17.658], [1.208, 10.479, 17.687], [2.684, 0.837, 13.369], [4.728, 2.398, 16.638], [0.872, 1.838, 14.398], [2.862, 1.14, 17.035], [10.078, 8.883, 17.599], [8.798, 1.496, 14.82], [6.905, 3.383, 13.928], [5.078, 2.688, 14.608], [6.965, 6.513, 17.528], [1.567, 4.115, 21.697], [7.477, 2.416, 16.736], [7.424, 3.828, 19.382], [-0.17, 6.554, 19.72], [8.488, 6.439, 14.172], [5.042, 6.884, 21.276], [6.034, 9.543, 13.916], [5.085, 2.724, 19.691]]}, "run_times": ["melt and quench of 2 cells with the learned potential PET-MAD, 64 runs (180 atoms): 2,368 to 6,278 s each on 4 vCPUs (AMD EPYC, Intel Xeon).", "r²SCAN relaxation, 126 runs (180 atoms): 95 to 953 s each on 16 vCPUs (AMD EPYC, Intel Xeon).", "HSE06 single point, 4 runs (180 atoms): 495 to 912 s each on 16 vCPUs (AMD EPYC, Intel Xeon)."]}